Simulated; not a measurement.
{"formula": "In3HfF9", "space_group": "Cc", "property": "electric field gradients and quadrupole couplings", "method": {"name": "r²SCAN", "program": "dft", "known_error": "In our tests on 74 crystals, 83 quadrupole couplings of various elements lay typically 10% from the measured ones, and within 25% four times in five, though small ones can be far off."}, "notes": ["The gradients are for atoms at rest. Vzz is the tensor's principal value of largest size. A coupling is the size of eQVzz/h, for the isotope's tabulated quadrupole moment Q (Stone, IAEA, INDC(NDS)-0833, 2021). A site's number counts its element's sites in the structure's order.", "Spin–orbit coupling is left out, which can move the gradients at and beside In and Hf. In our tests it moved some heavy elements' by next to nothing, and Bi's in Bi₂Se₃ by over half.", "The remaining notes are on the crystal's structure and ground state.", "The gap of a halide in r²SCAN is typically 25 to 35% too narrow, by our tests."], "caution": "Some of these results are doubtful; see the notes after them.", "values": {"sites": {"In1": {"Vzz_1e21_V_per_m2": 10.4, "asymmetry": 0.77, "Vzz_axis": "towards a neighbouring F", "isotope": "115In", "quadrupole_coupling_size_MHz": 195, "highest_NQR_line_MHz": 30.8}, "In2": {"Vzz_1e21_V_per_m2": -24.0, "asymmetry": 0.36, "Vzz_axis": "at 51° to its shortest bond (to F)", "isotope": "115In", "quadrupole_coupling_size_MHz": 448, "highest_NQR_line_MHz": 73.9}, "In3": {"Vzz_1e21_V_per_m2": -17.5, "asymmetry": 0.48, "Vzz_axis": "at 23° to its shortest bond (to F)", "isotope": "115In", "quadrupole_coupling_size_MHz": 328, "highest_NQR_line_MHz": 53.6}, "Hf": {"Vzz_1e21_V_per_m2": 12.7, "asymmetry": 0.93, "isotope": "177Hf", "quadrupole_coupling_size_MHz": 1035, "highest_NQR_line_MHz": 201}, "F1": {"Vzz_1e21_V_per_m2": 10.4, "asymmetry": 0.18}, "F2": {"Vzz_1e21_V_per_m2": 8.87, "asymmetry": 0.42}, "F3": {"Vzz_1e21_V_per_m2": 5.46, "asymmetry": 0.47}, "F4": {"Vzz_1e21_V_per_m2": 9.72, "asymmetry": 0.11}, "F5": {"Vzz_1e21_V_per_m2": 4.82, "asymmetry": 0.26}, "F6": {"Vzz_1e21_V_per_m2": 7.78, "asymmetry": 0.43}, "F7": {"Vzz_1e21_V_per_m2": 6.58, "asymmetry": 0.4}, "F8": {"Vzz_1e21_V_per_m2": 5.26, "asymmetry": 0.12}, "F9": {"Vzz_1e21_V_per_m2": 11.4, "asymmetry": 0.18}}}, "structure": {"cell": {"a": 14.493, "b": 6.651, "c": 10.814, "beta": 108.64}, "sites": [["In", "4a", 0, 0.0017, 0], ["In", "4a", 0.0205, 0.4122, 0.9563], ["In", "4a", 0.1367, 0.131, 0.3844], ["Hf", "4a", 0.3054, 0.3195, 0.1656], ["F", "4a", 0.0712, 0.0225, 0.7023], ["F", "4a", 0.0914, 0.4443, 0.3397], ["F", "4a", 0.1798, 0.4718, 0.1014], ["F", "4a", 0.2459, 0.1969, 0.2976], ["F", "4a", 0.2527, 0.1281, 0.0203], ["F", "4a", 0.3687, 0.49, 0.0627], ["F", "4a", 0.3745, 0.4899, 0.8113], ["F", "4a", 0.4107, 0.1217, 0.2461], ["F", "4a", 0.4668, 0.1856, 0.9983]], "relaxed_in": "r²SCAN", "starting_structure": "a calculated one from the Alexandria database"}, "ground_state": {"method": "r²SCAN", "program": "dft", "energy_above_hull_meV_per_atom": 68, "magnetic_order": "none"}, "notes_on_the_results": {"notes": ["By Löwdin's projections, In1's p orbital along the axis of Vzz holds 0.28 electrons, and the two across it 0.52 each on average; In2's p orbital along the axis of Vzz holds 0.51 electrons, and the two across it 0.23 each on average; In3's p orbital along the axis of Vzz holds 0.43 electrons, and the two across it 0.23 each on average. These counts move charge from anions to cations, so they compare only between sites with like neighbours, and to about 0.03 electron. In our tests such counts followed large changes of a gradient, but not always those of about 10%.", "Where the asymmetry is near 1, Vzz's sign and axis say little."]}, "run_times": {"this_property": ["r²SCAN single point with electric field gradients (26 atoms, 96 k-points): 27 s on 16 vCPUs (AMD EPYC).", "r²SCAN single point (26 atoms, 96 k-points): 29 s on 16 vCPUs (AMD EPYC).", "Together these used 15 vCPU-minutes."]}}